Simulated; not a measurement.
{"formula": "Ir2VAl", "space_group": "P4/mmm", "property": "magnetic ordering temperature, exchange couplings and magnons", "method": {"name": "r²SCAN linear response, with a classical Monte Carlo", "program": "The DFT code and UppASD 6.0.2"}, "notes": ["The spins are turned slightly, with all the electrons free to relax, and the energy is mapped on E = −Σ J e·e over pairs of unit vectors, so a positive J favours parallel spins.", "The model leaves out anisotropy, which can hold a collinear order against a small gain.", "The Curie–Weiss temperature is much rougher than an ordering temperature, and can have the wrong sign where couplings compete.", "A coupling's neighbours are the number of such pairs that an atom of its first site has, on average.", "The values leave out spin–orbit coupling.", "The remaining notes are on the crystal's structure and ground state.", "r²SCAN can give a metal moments that are too large, or that the real one lacks, and can choose the wrong order."], "caution": "Some of these results are doubtful; see the notes after them.", "structure": {"cell": {"a": 2.837, "c": 6.77}, "sites": [["Ir", "2g", 0, 0, 0.2577], ["V", "1c", 0.5, 0.5, 0], ["Al", "1d", 0.5, 0.5, 0.5]], "relaxed_in": "r²SCAN", "starting_structure": "a calculated one from the Alexandria database"}, "values": {"neel_temperature_K": null, "mean_field_temperature_K": null, "curie_weiss_temperature_K": 33, "model_keeps_the_order": false, "magnon_bandwidth_meV": null, "mean_spins_with_what_they_induce_μB": {"V": 0.74}, "chief_couplings": [{"pair": "V–V", "distance_Å": 2.84, "neighbours": 2, "spins": "parallel", "J_meV": 16.2}, {"pair": "V–V", "distance_Å": 2.84, "neighbours": 2, "spins": "opposed", "J_meV": 8.3}, {"pair": "V–V", "distance_Å": 4.01, "neighbours": 2, "spins": "opposed", "J_meV": -2.0}, {"pair": "V–V", "distance_Å": 4.01, "neighbours": 2, "spins": "parallel", "J_meV": -0.2}, {"pair": "V–V", "distance_Å": 5.67, "neighbours": 4, "spins": "opposed", "J_meV": -8.6}, {"pair": "V–V", "distance_Å": 6.34, "neighbours": 2, "spins": "opposed", "J_meV": 3.4}, {"pair": "V–V", "distance_Å": 6.34, "neighbours": 6, "spins": "33% opposed", "J_meV": 1.2}, {"pair": "V–V", "distance_Å": 8.02, "neighbours": 2, "spins": "parallel", "J_meV": -3.8}, {"pair": "V–V", "distance_Å": 8.02, "neighbours": 2, "spins": "parallel", "J_meV": -1.0}, {"pair": "V–V", "distance_Å": 8.51, "neighbours": 2, "spins": "opposed", "J_meV": -3.4}, {"pair": "V–V", "distance_Å": 8.51, "neighbours": 2, "spins": "parallel", "J_meV": -0.7}, {"pair": "V–V", "distance_Å": 8.83, "neighbours": 8, "spins": "opposed", "J_meV": -0.33}, {"pair": "V–V", "distance_Å": 10.23, "neighbours": 8, "spins": "half opposed", "J_meV": {"from": -1.7, "to": -0.1}}]}, "ground_state": {"method": "r²SCAN", "program": "dft", "energy_above_hull_meV_per_atom": 10, "magnetic_order": "antiferromagnetic"}, "notes_on_the_results": {"notes": ["In this calculation it is a metal.", "All of one atom's couplings add up to: V +50.3 meV. In such a sum each counts as positive where it favours this order. The model fades them out between 12 and 24 Å, and each sum is of the faded ones, though the chief couplings are given whole. Pairs that the crystal's symmetry relates have different couplings in this order, which no Heisenberg model on a rigid lattice would give. One cause may be that the order strains the cell, so that the pairs' lengths differ from those listed by up to 0.05 Å. The couplings are therefore averaged for all but the magnons, and then add up to: V +30.7 meV. In the model, parallel spins lie 11 meV per spin above this order, with the structure held.", "Cooled in UppASD, the model ends in a spiral or canted state, 3.4 meV per spin below this order. That gain is 18.0% of the cooled state's energy. In that state the V–V pairs at 2.84 Å that are opposed in this order have a mean cosine of +0.31, and the V–V pairs at 2.84 Å that are parallel in this order have a mean cosine of +0.31.", "In a classical Monte Carlo (UppASD) the cooled state orders at 43 K, against 145 K in mean field. Since that state isn't the collinear order that was calculated, neither of its temperatures is given as a value. Couplings from small turns may not hold so far from the calculated order, so they suggest only that turning some spins would lower it. In one direction its order has next to no stiffness, since its layers or chains are hardly coupled or since couplings cancel, and a lone layer or chain of such spins never quite orders. So the Monte Carlo's figure is only an estimate: the temperature at which the order spreads across the finite sample that was simulated, or across one of its layers. Whether and where the real crystal orders would depend on its anisotropy and on quantum fluctuations, which are left out.", "The response is on a k-mesh of 432 points, with a smearing of 0.1 eV.", "A metal's distant couplings converge slowly. In our test on 142 metals of up to 16 atoms, by the force theorem, a k-mesh 1.5 times as fine, with the couplings faded out by 36 Å, changed the mean-field temperature by a median 1%. It changed those stiffnesses and magnon speeds that we would give as values by a median 3%, and one in ten by over 14%, and it reversed the order's stability against small turns in 9 of the metals.", "The remaining notes are on the crystal's structure and ground state.", "In its magnetic order, a distortion shifts atoms by up to 0.03 Å, which is averaged out in the structure that is given."]}, "run_times": {"this_property": ["r²SCAN single point (16 atoms, 72 k-points, spin-polarised, light settings): 18 s on 4 vCPUs (AMD EPYC).", "r²SCAN single point with exchange couplings (16 atoms, 432 k-points, spin-polarised): 19 min on 16 vCPUs (Intel Xeon).", "UppASD, classical Heisenberg Monte Carlo temperature scan with the model's ground state and spin waves (4 spins and 2,148 couplings per cell, supercells of some thousands of spins): 16 min on 2 vCPUs (AMD EPYC).", "Together these used 5.6 vCPU-hours."]}}